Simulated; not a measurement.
{"formula": "TiO2", "space_group": "P4_2/mnm", "property": "relaxed structure and ground state", "method": {"name": "HSEsol", "program": "dft", "in_general": "The crystal is relaxed with density functional theory in a plane-wave PAW code, using HSEsol, a hybrid of PBEsol with a quarter of exact exchange at short range, with spin. DFT starts from a learned potential's guess (PET-MAD or PET-OMat) where that lies near the starting structure, and from the starting structure too where the guess goes far. A few collinear magnetic orders are tried wherever a moment survives, and the relaxation keeps the starting symmetry unless such an order lowers it. All this is at 0 K, for perfectly ordered crystals, without zero-point energy, spin–orbit coupling, a Hubbard U or long-range dispersion forces. Here r²SCAN relaxes each crystal first and searches its magnetic orders. HSEsol then relaxes it again on a coarser k-mesh, and its energy is corrected to the usual mesh by the change that r²SCAN shows between the two. In HSE06, where we tested it, that leaves an error of about 2 meV per atom in an insulator, and up to 20 in a metal. Where both functionals give a crystal no moments and a gap of over 0.15 eV, and r²SCAN shows that the coarser mesh displaces its structure, that is corrected in the same way.", "caveats": ["HSEsol keeps HSE06's screening length, which HSE06's authors chose partly by its agreement with 13 solids' measured band gaps, and this crystal may have been among them."]}, "structure": {"cell": {"a": 4.547, "c": 2.928}, "sites": [["Ti", "2a", 0, 0, 0], ["O", "4f", 0.3049, 0.3049, 0]], "relaxed_in": "HSEsol", "starting_structure": "a measured one from the Crystallography Open Database", "before_relaxation": {"space_group": "P4_2/mnm", "cell": {"a": 4.592, "c": 2.957}, "sites": [["Ti", "2a", 0, 0, 0], ["O", "4f", 0.305, 0.305, 0]]}}, "values": {"volume_Å3_per_atom": 10.09, "density_g_per_cm3": 4.38, "formation_energy_eV_per_atom": -3.279, "band_gap_eV": 3.43, "least_direct_gap_eV": 3.43, "magnetic_order": "none"}, "measured": ["Measured at 300 K: a = 4.592 Å and c = 2.957 Å (Swope et al., American Mineralogist 80, 448, 1995; COD 9001681). The relaxed volume is 2.9% smaller. In the measured cell, the relaxed fractional coordinates put every atom within 0.01 Å of its measured place."], "notes_on_the_results": {"notes": ["Relaxed TiO₂: space group P4_2/mnm, 6 atoms in the primitive cell, 10.09 Å³ per atom, 4.38 g/cm³", "Neighbours: Ti has 6 O (4 at 1.93 and 2 at 1.96 Å) [TiO₆ octahedron, angles 81 to 99°]. O has 3 Ti (2 at 1.93 and 1 at 1.96 Å). The shortest Ti–Ti distance is 2.93 Å.", "Formation energy: −3.279 eV per atom, from ω-Ti (space group P6/mmm, ferrimagnetic in the lowest state that our search found in HSEsol, unlike the real metal; HSEsol puts this form 27 meV per atom lower than hcp Ti) and O₂ molecules.", "Magnetism: no moments.", "r²SCAN had relaxed the crystal to 10.40 Å³ per atom.", "Band gap (HSEsol): 3.43 eV, direct, at Γ. On this structure r²SCAN's gap is 2.31 eV, and direct."]}, "run_times": {"this_calculation": ["r²SCAN single point, 4 runs (6 atoms): from 1 s (108 k-points) to 5 s (144 k-points, spin-polarised) on 4 vCPUs, summing to 12 s.", "r²SCAN relaxation (6 atoms, 144 k-points, 4 steps): 5 s on 4 vCPUs (Intel Xeon).", "HSEsol relaxation (6 atoms, 108 k-points, 5 steps): 29 s on 16 vCPUs (Intel Xeon).", "r²SCAN single point with band energies, 2 runs (6 atoms, 144 k-points): 2 s (bands at 21 k-points) and 3 s (bands at 118 k-points) on 4 vCPUs.", "HSEsol single point with band energies (6 atoms, 200 k-points, bands at 3 k-points): 42 s on 16 vCPUs (Intel Xeon).", "Together these used 20 vCPU-minutes."]}}